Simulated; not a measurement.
{"formula": "Li3Ba2NbN4", "space_group": "C2/c", "property": "electronic permittivity and Born charges", "method": {"name": "HSE06 perturbation theory, with the ions held, on the structure from r²SCAN", "program": "dft", "known_error": "In our tests of HSE06 on 19 crystals without moments, the electronic permittivity was typically 2% from the measured one, and at worst 35% too low."}, "notes": ["The indices and the reflectance, at normal incidence, hold well below the gap and above the vibrations, and the polarisability is by Clausius and Mossotti's relation. A single permittivity is a mean over directions, and the single index and the reflectance follow from the mean electronic permittivity. The principal indices are listed lowest first, and the birefringence is their spread.", "Tensors have x along a and y in the plane of a and b, and a Born tensor is that of the atom at its site's listed position, with a row for each direction of the field. An element's sites are numbered in the structure's order.", "The structure's stability wasn't tested in HSE06.", "The remaining notes are on the crystal's structure and ground state.", "The gap in r²SCAN is typically 20 to 30% too narrow, by our tests."], "values": {"electronic_permittivity": 5.24, "refractive_index": 2.29, "principal_refractive_indices": [2.27, 2.285, 2.315], "birefringence": 0.044, "reflectance_below_the_gap": 0.154, "electronic_polarisability_Å3_per_formula_unit": 21.5, "electronic_permittivity_tensor": [[5.19, 0, -0.03], [0, 5.36, 0], [-0.03, 0, 5.18]], "born_charges_e": [{"site": "Li1", "mean": 0.85, "tensor": [[0.59, 0, -0.09], [0, 1.46, 0], [-0.12, 0, 0.51]]}, {"site": "Li2", "mean": 1.14, "tensor": [[1.12, -0.08, 0.04], [-0.12, 1.12, -0.18], [0.06, -0.18, 1.17]]}, {"site": "Ba", "mean": 2.56, "tensor": [[2.55, -0.03, 0.14], [-0.07, 2.44, -0.13], [0.1, -0.25, 2.69]]}, {"site": "Nb", "mean": 2.94, "tensor": [[2.94, 0, -0.24], [0, 3.11, 0], [-0.28, 0, 2.77]]}, {"site": "N1", "mean": -2.83, "tensor": [[-2.96, 1.17, 0.49], [1.07, -3.07, -0.6], [0.51, -0.76, -2.44]]}, {"site": "N2", "mean": -2.76, "tensor": [[-2.46, 0.47, -0.51], [0.63, -2.77, 0.92], [-0.46, 0.65, -3.05]]}]}, "structure": {"cell": {"a": 11.245, "b": 5.653, "c": 11.049, "beta": 118.75}, "sites": [["Li", "4e", 0, 0.1145, 0.25], ["Li", "8f", 0.1777, 0.2077, 0.544], ["Ba", "8f", 0.1518, 0.2821, 0.1113], ["Nb", "4e", 0, 0.6357, 0.25], ["N", "8f", 0.0777, 0.1611, 0.6624], ["N", "8f", 0.1376, 0.4282, 0.3873]], "relaxed_in": "r²SCAN", "starting_structure": "a calculated one from the Materials Project"}, "ground_state": {"method": "r²SCAN", "program": "dft", "energy_above_hull_meV_per_atom": 4, "magnetic_order": "none"}, "run_times": {"this_property": ["HSE06 single point (20 atoms, 15 k-points): 14 s on 16 vCPUs (AMD EPYC).", "HSE06 DFPT permittivity and Born charges with their ground state (20 atoms, 15 k-points, further k-points of its own for the field's response): 51 s on 16 vCPUs (AMD EPYC).", "Together these used 17 vCPU-minutes."]}}